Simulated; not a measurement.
{"formula": "K2PtCl6", "space_group": "Fm-3m", "property": "large polarons", "method": {"name": "r²SCAN+rVV10, by Fröhlich's model and Feynman's solution of it, from the band masses, the Born charges and the vibrations at Γ, with the response to a field in r²SCAN", "program": "dft", "known_error": "In our tests on six simple semiconductors and halides, the electrons' coupling lay within 20% of the value that follows from measurements in five (listed by Devreese, arXiv:cond-mat/0004497) and was half of it in CuCl (whose measured phonon we took from memory), and holes, edges of d or f bands and compounds of Pb, Bi or Po weren't tested."}, "notes": ["Spin–orbit coupling is left out. Where an edge is made of the levels of Pt, other than s levels, it can change that carrier's mass severalfold, and the other values change with the mass.", "Masses are in electron masses, at the polar phonons' energy from each band edge, and α is the Fröhlich coupling. The model leaves out short-range forces, which can trap a carrier whatever its α.", "The remaining notes are on the crystal's structure and ground state.", "In our tests on compounds of Rh, Ir, Pd, Pt or Au with oxygen or a halogen, the gap in r²SCAN+rVV10 was typically 30 to 50% narrower than HSE06's, which may itself be too wide.", "With spin–orbit coupling a gap in r²SCAN+rVV10 is usually too narrow, so it needn't be nearer the real one than the gap without."], "caution": "Some of these results are doubtful; see the notes after them.", "structure": {"cell": {"a": 9.661}, "sites": [["K", "8c", 0.25, 0.25, 0.25], ["Pt", "4a", 0, 0, 0], ["Cl", "24e", 0.2407, 0, 0]], "relaxed_in": "r²SCAN+rVV10", "starting_structure": "a measured one from the Crystallography Open Database"}, "values": {"electron_frohlich_coupling": null, "electron_polaron_binding_meV": null, "electron_polaron_mass_m_e": null, "hole_frohlich_coupling": null, "hole_polaron_binding_meV": null, "hole_polaron_mass_m_e": null, "mean_longitudinal_polar_phonon_meV": null}, "ground_state": {"method": "r²SCAN+rVV10", "program": "dft", "energy_above_hull_meV_per_atom": 0, "magnetic_order": "none"}, "notes_on_the_results": {"notes": ["A vibration at Γ is too near zero to tell whether the crystal would distort. It lies at 15i cm⁻¹, and its kinetic energy is 100% Cl.", "ε∞ is 3.32. What follows is for the undistorted crystal, and leaves out any vibration that stays imaginary with the long wave's own field. By the others, 1/ε∞ − 1/ε₀, as a mean over directions, is 0.150. The longitudinal polar modes that screen most lie between 13 and 43 meV. One mean stands for them only roughly. Of all this, only ε∞ counts as a value.", "Electrons, at X: the conductivity mass is 0.61, and α uses ⟨√m⟩² = 0.61. Summed over the polar modes, α is 3.48, and with a mean phonon of 16 meV the length √(ħ/2mω) is 19.8 Å. The polaron is bound by 58.5 meV, and its mass is 1.3. None of these numbers for the electrons counts as a value, since the crystal may distort.", "Holes, at X: the conductivity mass is 2.3, and α uses ⟨√m⟩² = 3.4, over 2 bands. Summed over the polar modes, α is 8.20, and with a mean phonon of 16 meV the length √(ħ/2mω) is 8.4 Å. The polaron is bound by 160 meV, and its mass is 240. With the band's anisotropy, the coupling is taken to add to the polaron's mass as α = 9.83 would in a round band. The bands' mixing, which is left out, would make the polaron heavier. By direction and band, the masses run from about 1.5 to 150 or more, so one mass stands for them only roughly. The polaron's binding and mass are unsure, since so strongly coupled a carrier may well trap itself and hop, which a large polaron's model doesn't describe. None of these numbers for the holes counts as a value, since the crystal may distort.", "The remaining notes are on the crystal's structure and ground state.", "An estimate puts this formula's other structure higher. It rests on a stored DFT result in the DFT code's r²SCAN, shifted by a fit to the scale of the DFT code's r²SCAN+rVV10. Only the shift depends on a structure that a learned potential relaxed."]}, "run_times": {"this_property": ["r²SCAN+rVV10 finite-difference Γ-point phonons with their ground state (9 atoms, 4×4×4 k-mesh): 16 s on 16 vCPUs (AMD EPYC).", "r²SCAN DFPT permittivity and Born charges with their ground state (9 atoms, 4×4×4 k-mesh, further k-points of its own for the field's response): 17 s on 4 vCPUs (AMD EPYC).", "r²SCAN+rVV10 single point with band energies, 2 runs (9 atoms, 4×4×4 k-mesh): 5 s (bands at 2 k-points) and 13 s (bands at 56 k-points) on 4 vCPUs.", "Together these used 6.6 vCPU-minutes."]}}